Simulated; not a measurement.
{"fragment": "SiCl3I", "formula": "SiCl3I", "face": "tetragonal MoSi₂(112)", "about": "Part of a network of reactions for the thermal atomic layer deposition of MoSi2 on itself. The slab was cut from the crystal at rev-vdW-DF2's lattice (a = 3.215, c = 7.867 Å), and is 8.3 Å thick, with its lowest 57% of atoms held and Si outermost. In rev-vdW-DF2 it had the lowest surface energy of 19 endings of 9 low-index faces that aren't polar, each in its smallest cell, at chemical potentials midway between those of the film's equilibria with its two neighbouring solids. In rev-vdW-DF2's tests of this slab with Cl, CO and an adatom, a finer k-mesh than the energies' moved an energy of adsorption by up to 0.02 eV (1.8%), a wider cell (where the site was the same) by 0.03 eV (2.3%), and more held layers by 0.09 eV (7.4%), where the percentages are of those energies' mean size. Its outer atoms shift off their symmetric places, in patterns that lie within 0.02 eV a cell of one another. The film is taken to be this form of the crystal, though it may grow in another, or be amorphous.", "method": "Plane-wave PAW DFT. rev-vdW-DF2 made the structures and vibrations, from starts that learned potentials proposed, and r²SCAN+rVV10, optB88-vdW and RPBE are single points on those structures. optB88-vdW is close kin to rev-vdW-DF2, so their agreement shows little, and RPBE has no dispersion, so it binds large fragments too weakly. A star marks what is adsorbed. Each fragment is alone in its cell on a clean face, where a film that grows is crowded and rough. Energies are electronic, with no zero-point energy unless they say so. The slab is Mo24Si60, with its lowest 48 atoms held, in a cell of 1.24 nm² by 27.5 Å, with a dipole correction. Its k-mesh is 2×2 shifted for structures and 3×3 for energies, which are extrapolated from a Gaussian smearing of 0.2 eV. Each energy had a search for lower electronic states. rev-vdW-DF2's also tested for a magnet, and the other methods have spin only where it found one. Free molecules and solids were relaxed in rev-vdW-DF2 too, in cells and meshes of their own, and each method has one cutoff for them and the slab. Atoms count as bonded within 1.22 times the sum of their covalent radii plus 0.1 Å, and hollows of different stacking aren't told apart. Wavenumbers are with the slab held still, so by the reduced mass the stretch of a bond to one of its atoms is too low, by up to about half where that atom is much the lighter.", "search": "The learned potential PET-MAD relaxed 112 starts, which were made by bringing the free molecule down onto the face, so a form that lies behind a barrier isn't among them. It then tried 96 changes to the lowest. Another learned potential relaxed 144 more starts. DFT relaxed 5 of the proposed structures.", "known_errors": ["Against 9 binding energies of H, O and small molecules on Ru, Rh and Ir, derived from measurements, the mean absolute error was 0.33 eV (29% of the mean size) in rev-vdW-DF2, 0.49 (43%) in r²SCAN+rVV10, 0.33 (29%) in optB88-vdW and 0.29 (25%) in RPBE. In rev-vdW-DF2, all of them were too strong. RPBE's error is mostly that of NH₃ and two alkanes, which it binds too weakly or not at all. In rev-vdW-DF2, 7 differences between them of over 0.2 eV (0.61 on average) were 25% off, and 100% had the right sign. So rev-vdW-DF2 missed our pass mark (0.2 eV and 25%, with differences under 50% off and 85% right in sign). Trends between faces are barely tested. No measured case had a halogen, a precursor or a large ligand, or was on Mo or a compound.", "A random 75 early fragments were searched again, about three times as hard and from another seed. In rev-vdW-DF2 that found a state over 0.1 eV lower (3% of a mean formation energy) in 6 of them, by at most 0.8 eV. The larger ones among them had had about 50 to 65 starts on PET-MAD, where later ones have 112."], "adsorption_energy_eV": {"reaction": "SiCl3I(g) → SiCl3I*", "rev-vdW-DF2": -0.52, "r²SCAN+rVV10": -0.53, "optB88-vdW": -0.63, "RPBE": 0.23, "range": "0.86 eV, 180% of their mean size (0.11 eV without RPBE)", "signs": "differ, but only by RPBE's"}, "formation_energy_eV": {"reaction": "3 HCl(g) + SiH4(g) + HI(g) → SiCl3I* + 4 H2(g)", "rev-vdW-DF2": -3.52, "r²SCAN+rVV10": -3.68, "optB88-vdW": -3.72, "RPBE": -2.38, "range": "1.34 eV, 40% of their mean size (0.20 eV without RPBE)", "signs": "agree"}, "desorption": {"about": "Whole, by detailed balance with an ideal gas, assuming that every collision sticks with no barrier, on 15 sites a nm². It may react sooner. The adsorbate's atoms vibrate harmonically on a rigid slab, with imaginary modes and those under 50 cm⁻¹ raised to that, which understates the entropy of what is loosely bound.", "°C": [200, 300, 400], "rev-vdW-DF2_zero_point_change_on_adsorbing_eV": 0.02, "free_energy_of_adsorption_at_10_Pa_eV": {"rev-vdW-DF2": [0.76, 1.01, 1.26], "r²SCAN+rVV10": [0.75, 1.0, 1.25], "optB88-vdW": [0.65, 0.9, 1.15]}, "log10_rate_constant_per_s": {"rev-vdW-DF2": [11.8, 12.5, 13.0], "r²SCAN+rVV10": [11.6, 12.4, 13.0], "optB88-vdW": [10.6, 11.6, 12.2], "range": [1.2, 0.9, 0.8]}, "unbound_at_this_structure_or_too_weakly_bound_for_a_rate_in": ["RPBE"]}, "in_rev-vdW-DF2": {"bonded": "no bond to the slab", "bonds_to_the_slab_Å": "none, and the nearest contact is 3.53 Å", "own_bonds_Å": {"Cl1–Si2": 2.05, "Si2–Cl3": 2.04, "Si2–Cl4": 2.05, "Si2–I5": 2.44}, "bader_charge_e": -0.04, "bader_charges_e": {"Cl1": -0.73, "Si2": 2.56, "Cl3": -0.71, "Cl4": -0.72, "I5": -0.43}, "work_function_eV": {"clean": 4.58, "with_it": 4.54}, "largest_move_of_a_slab_atom_Å": 0.05, "wavenumbers_cm-1": "4 11 13 28 31 34 108 112 153 180 183 306 485 558 575", "poses_and_their_eV_above_it_on_the_structures_mesh": [["no bond to the slab", 0.0], ["no bond to the slab", 0.02]], "structure_Å": "Cl1 0.00 0.00 3.31; Si2 -0.46 -1.91 3.89; Cl3 -0.33 -2.02 5.93; Cl4 -2.39 -2.31 3.33; I5 1.07 -3.50 2.84"}, "run_times": ["a search for a fragment's poses with the learned potential PET-MAD (89 atoms): 476 s on 16 vCPUs (AMD EPYC).", "relaxations with a learned potential, and not DFT (89 atoms): 20 s on one shared H100.", "rev-vdW-DF2 relaxation of a slab, 6 runs (84 to 89 atoms): 23 to 319 s each on 16 vCPUs (AMD EPYC).", "rev-vdW-DF2 single point on a slab, with a search for lower electronic states, 3 runs (84 to 89 atoms): 18 to 326 s each on 16 vCPUs (AMD EPYC).", "r²SCAN+rVV10 single point on a slab, with a search for lower electronic states, 2 runs (84 to 89 atoms): 123 to 158 s each on 16 vCPUs (AMD EPYC).", "optB88-vdW single point on a slab, with a search for lower electronic states, 2 runs (84 to 89 atoms): 34 to 82 s each on 16 vCPUs (AMD EPYC).", "RPBE single point on a slab, with a search for lower electronic states, 2 runs (84 to 89 atoms): 23 to 29 s each on 16 vCPUs (AMD EPYC).", "rev-vdW-DF2 force constants of an adsorbate by finite differences in the DFT code (89 atoms): 425 s on 16 vCPUs (AMD EPYC)."]}